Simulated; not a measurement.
{"material": "ScAg₄ on H-terminated diamond(111)", "family": "contacts to diamond", "design": {"semiconductor": "diamond", "face": "(111)", "contact": "ScAg4", "termination": "H"}, "name": "ScAg₄ on H-terminated diamond(111)", "semiconductor": "diamond", "semiconductor_face": "(111)", "contact": "ScAg4", "contact_structure": "relaxed from COD 2105374", "contact_space_group": "I4/m", "spin": "none, so any magnetic order is left out", "terminating_element": "H", "segregated_element": null, "method": "Periodic cells of alternating semiconductor and contact, each with two interfaces and its own orientation of the contact, which takes the strain. The learned potential PET-MAD chose each cell's endings and arrangement. Our DFT code then relaxed all but the semiconductor's middle in r²SCAN (PAW, 480 eV). A barrier joins r²SCAN's Fermi level to the bulk's HSE06 band edges through the electrostatic potential in that middle, with spin–orbit coupling in the valence edge. It and the interface energy are means of the cell's two interfaces. The interface energy is against the bulk semiconductor and the strained contact, whose strain energy is the learned potential's, at the chemical potentials given, which are in the middle of any range that is left free, and against the pure element for any added atoms. That with no reservoir has each cell at the potentials that favour it least, of those that the two crystals allow. A relaxation has settled once its forces are under 0.12 eV/Å and the next step promises under 0.03 eV, or once they are under 0.35 eV/Å and two steps have gained under 0.03 eV.", "check_against_measurements": {"summary": "This method failed its comparison with measurements on such contacts. Against published hole barriers of 38 contacts on bare or terminated diamond, it was 0.62 eV off (root mean square), and 0.31 eV too high on average. The difference between two contacts or terminations was 0.66 eV off, which ties with the 0.67 eV of predicting none. Compounds and interface energies are unchecked. That comparison came before terminated faces were made to keep their order, and a rerun of most of those cases was no better. The calculated gap is 5.30 eV, against a measured 5.47 (as quoted by Baumann and Nemanich, Journal of Applied Physics 83, 2072, 1998). So these values are this method's, and aren't known to be a real contact's.", "properties": {}}, "notes": ["every interface is clean and at 0 K; the search lets the outer 3 to 4 Å of each crystal mix, which for a reactive metal can take up most or all of the contact, as that may be only 11 Å thick", "the search is short and can miss the lowest arrangement, and the barriers have no image lowering or band bending", "the k-mesh is shifted to leave out the zone's centre, so states at a band's very edge aren't sampled; a negative barrier means that the Fermi level lies in the band, and its size is rough", "VASP supplied the band edges' small steps from the k-mesh to the true extrema, and the spin–orbit shift", "each face has one terminating atom for each of its outer atoms, and the search favoured arrangements that keep that layer on it under the contact"], "electron_barrier_eV": 4.46, "hole_barrier_eV": 0.83, "hse06_band_gap_eV": 5.3, "interface_energy_J_per_m2": 0.03, "interface_energy_with_no_reservoir_J_per_m2": 0.14, "values_are": "means over the cells", "cells_without_a_result": 0, "barrier_standard_error_eV": 0.1, "barrier_standard_error_is": "from the 0.14 eV by which such a contact's cells usually scatter", "chemical_potentials_against_the_elements_eV": {"C": 0.0, "Sc": -0.49, "Ag": -0.12}, "cells": [{"contact_face": "(110)", "contact_strains_percent": [3.0, -6.4], "area_angstrom2": 54.9, "formula": "C200H20Ag42Sc9", "electron_barrier_eV": 4.46, "hole_barrier_eV": 0.84, "interface_energy_J_per_m2": 0.03, "k_mesh": [6, 4, 1], "largest_force_eV_per_angstrom": 0.075, "relaxation_settled": true, "thickest_mixed_layer_angstrom": 0.0, "contact_atoms": 51, "contact_atoms_over_3.6_angstrom_from_the_semiconductors": 49, "structure_from_the_learned_potential": {"lattice_angstrom": [[-5.035, 0.0, 0.0], [-1.259, -10.902, 0.0], [-0.523, 0.772, 40.865]], "species": ["Sc", "Sc", "Sc", "Ag", "Ag", "Ag", "Ag", "Ag", "Ag", "Ag", "Ag", "Ag", "H", "H", "H", "H", "H", "H", "H", "H", "H", "H", "C", "C", "C", "C", "C", "C", "C", "C", "C", "C", "C", "C", "C", "C", "C", "C", "C", "C", "C", "C", "C", "C", "C", "C", "C", "C", "C", "C", "C", "C", "C", "C", "C", "C", "C", "C", "C", "C", "C", "C", "C", "C", "C", "C", "C", "C", "C", "C", "C", "C", "C", "C", "C", "C", "C", "C", "C", "C", "C", "C", "C", "C", "C", "C", "C", "C", "C", "C", "C", "C", "C", "C", "C", "C", "C", "C", "C", "C", "C", "C", "C", "C", "C", "C", "C", "C", "C", "C", "C", "C", "C", "C", "C", "C", "C", "C", "C", "C", "C", "C", "C", "C", "C", "C", "C", "C", "C", "C", "C", "C", "C", "C", "C", "C", "C", "C", "C", "C", "C", "C", "C", "C", "C", "C", "C", "C", "C", "C", "C", "C", "C", "C", "C", "C", "C", "C", "C", "C", "C", "C", "C", "C", "C", "C", "C", "C", "C", "C", "C", "C", "C", "C", "C", "C", "C", "C", "C", "C", "C", "C", "C", "C", "C", "C", "C", "C", "C", "C", "C", "C", "C", "C", "C", "C", "C", "C", "C", "C", "C", "C", "C", "C", "C", "C", "C", "C", "C", "C", "C", "C", "C", "C", "C", "C", "C", "C", "C", "C", "C", "C", "H", "H", "H", "H", "H", "H", "H", "H", "H", "H", "Ag", "Ag", "Ag", "Ag", "Ag", "Ag", "Ag", "Ag", "Ag", "Sc", "Sc", "Sc", "Ag", "Ag", "Ag", "Ag", "Ag", "Ag", "Ag", "Ag", "Ag", "Ag", "Ag", "Ag", "Sc", "Sc", "Sc", "Ag", "Ag", "Ag", "Ag", "Ag", "Ag", "Ag", "Ag", "Ag", "Ag", "Ag", "Ag"], "cartesian_positions_angstrom": [[-3.457, -3.279, -16.597], [-2.194, -6.919, -16.592], [-5.977, -10.543, -16.591], [-0.992, -4.363, -15.643], [-2.254, -0.726, -15.646], [-4.763, -8.006, -15.631], [-3.684, -5.45, -14.606], [-4.954, -1.811, -14.605], [-2.416, -9.082, -14.58], [-1.246, -6.548, -13.867], [-2.521, -2.921, -13.871], [-5.014, -10.202, -13.85], [-1.26, -6.54, -11.608], [-5.035, -4.349, -11.609], [-3.779, -2.172, -11.609], [-3.775, -6.54, -11.606], [-2.518, -8.732, -11.611], [-5.033, -8.72, -11.609], [-1.248, -2.18, -11.61], [-1.26, -10.907, -11.619], [-2.511, -0.007, -11.615], [-2.511, -4.356, -11.602], [-5.033, -4.355, -10.506], [-3.776, -6.539, -10.504], [-2.52, -8.727, -10.508], [-3.774, -2.182, -10.504], [-5.035, -8.724, -10.503], [-1.257, -2.184, -10.506], [-6.292, -10.904, -10.514], [-1.258, -6.54, -10.494], [-2.515, -4.355, -10.498], [-3.778, -10.904, -10.509], [-5.034, -5.809, -10.023], [-2.518, -5.811, -10.022], [-2.514, -1.455, -10.022], [-1.261, -7.997, -10.024], [-5.034, -1.454, -10.024], [-3.775, -7.994, -10.022], [-3.774, -3.634, -10.018], [-2.516, -10.181, -10.027], [-5.036, -10.178, -10.022], [-1.255, -3.635, -10.016], [-2.514, -1.451, -8.476], [-5.036, -5.813, -8.476], [-2.514, -5.817, -8.477], [-5.032, -1.459, -8.475], [-3.773, -3.639, -8.475], [-3.779, -7.994, -8.476], [-1.257, -7.997, -8.476], [-2.518, -10.174, -8.48], [-1.256, -3.637, -8.471], [-5.034, -10.177, -8.476], [-1.258, -9.451, -7.96], [-1.254, -0.725, -7.966], [-2.518, -7.27, -7.961], [-1.259, -5.091, -7.958], [-5.036, -7.265, -7.959], [-2.516, -2.906, -7.96], [-5.03, -2.912, -7.959], [-3.775, -9.448, -7.964], [-3.776, -0.728, -7.962], [-3.774, -5.093, -7.961], [-1.258, -9.45, -6.418], [-2.518, -7.268, -6.419], [-1.256, -5.084, -6.416], [-1.258, -0.725, -6.423], [-5.035, -7.265, -6.416], [-3.777, -9.449, -6.42], [-5.035, -2.905, -6.416], [-2.514, -2.908, -6.416], [-3.774, -0.727, -6.42], [-3.778, -5.088, -6.418], [-1.261, -6.539, -5.911], [-3.775, -6.541, -5.906], [-3.774, -2.18, -5.906], [-1.257, -2.176, -5.905], [-2.517, -8.721, -5.91], [-5.034, -4.359, -5.907], [-5.035, -8.72, -5.907], [-3.775, -10.902, -5.909], [-2.518, -4.363, -5.906], [-1.257, -10.904, -5.91], [-1.257, -6.545, -4.372], [-3.776, -6.539, -4.367], [-3.773, -2.18, -4.365], [-1.257, -2.176, -4.366], [-2.517, -8.722, -4.37], [-5.032, -8.722, -4.365], [-6.292, -10.904, -4.371], [-5.032, -4.361, -4.366], [-2.515, -4.364, -4.365], [-3.773, -10.9, -4.369], [-5.032, -1.454, -3.856], [-2.515, -1.452, -3.854], [-5.035, -10.176, -3.855], [-1.258, -7.997, -3.855], [-2.512, -10.175, -3.854], [-3.773, -7.993, -3.856], [-5.036, -5.817, -3.856], [-2.513, -5.819, -3.856], [-3.773, -3.634, -3.853], [-1.256, -3.631, -3.856], [-5.036, -1.454, -2.313], [-2.518, -1.454, -2.313], [-5.036, -10.175, -2.313], [-1.259, -7.995, -2.313], [-2.518, -10.175, -2.313], [-3.777, -7.995, -2.313], [-5.036, -5.814, -2.313], [-2.518, -5.814, -2.313], [-3.777, -3.634, -2.313], [-1.259, -3.634, -2.313], [-3.777, -0.727, -1.799], [-1.259, -0.727, -1.799], [-3.777, -9.448, -1.799], [-5.036, -7.268, -1.799], [-1.259, -9.448, -1.799], [-2.518, -7.268, -1.799], [-3.777, -5.088, -1.799], [-1.259, -5.088, -1.799], [-2.518, -2.907, -1.799], [-5.036, -2.907, -1.799], [-3.777, -0.727, -0.257], [-1.259, -0.727, -0.257], [-3.777, -9.448, -0.257], [-5.036, -7.268, -0.257], [-1.259, -9.448, -0.257], [-2.518, -7.268, -0.257], [-3.777, -5.088, -0.257], [-1.259, -5.088, -0.257], [-2.518, -2.907, -0.257], [-5.036, -2.907, -0.257], [-3.777, -10.902, 0.257], [-1.259, -10.902, 0.257], [-2.518, -8.722, 0.257], [-3.777, -6.541, 0.257], [-5.036, -8.722, 0.257], [-1.259, -6.541, 0.257], [-2.518, -4.361, 0.257], [-5.036, -4.361, 0.257], [-1.259, -2.18, 0.257], [-3.777, -2.18, 0.257], [-3.777, -10.902, 1.799], [-1.259, -10.902, 1.799], [-2.518, -8.722, 1.799], [-3.777, -6.541, 1.799], [-5.036, -8.722, 1.799], [-1.259, -6.541, 1.799], [-2.518, -4.361, 1.799], [-5.036, -4.361, 1.799], [-1.259, -2.18, 1.799], [-3.777, -2.18, 1.799], [-2.518, -10.175, 2.313], [-5.036, -10.175, 2.313], [-1.259, -7.995, 2.313], [-2.518, -5.814, 2.313], [-3.777, -7.995, 2.313], [-5.036, -5.814, 2.313], [-1.259, -3.634, 2.313], [-3.777, -3.634, 2.313], [-5.036, -1.454, 2.313], [-2.518, -1.454, 2.313], [-2.522, -10.173, 3.854], [-5.037, -10.178, 3.856], [-1.262, -7.999, 3.856], [-2.522, -5.816, 3.856], [-3.777, -7.996, 3.855], [-5.036, -5.813, 3.856], [-1.261, -3.632, 3.856], [-3.779, -3.632, 3.854], [-5.038, -1.45, 3.856], [-2.522, -1.452, 3.856], [-2.521, -2.906, 4.371], [-2.519, -7.27, 4.371], [-5.037, -2.904, 4.369], [-1.262, -5.087, 4.365], [-3.78, -0.727, 4.373], [-5.038, -7.268, 4.363], [-1.263, -0.723, 4.369], [-3.778, -5.085, 4.372], [-3.78, -9.449, 4.369], [-1.261, -9.454, 4.366], [-2.519, -2.909, 5.912], [-1.262, -5.087, 5.906], [-5.04, -2.91, 5.911], [-2.521, -7.263, 5.913], [-3.779, -0.731, 5.913], [-3.78, -5.088, 5.913], [-5.037, -7.266, 5.905], [-1.259, -0.731, 5.91], [-3.777, -9.448, 5.911], [-1.26, -9.449, 5.908], [-1.26, -10.902, 6.424], [-2.52, -4.363, 6.424], [-2.517, -8.717, 6.422], [-5.038, -8.719, 6.422], [-1.261, -2.183, 6.425], [-3.78, -2.186, 6.422], [-5.04, -4.364, 6.424], [-1.259, -6.54, 6.421], [-2.518, -0.002, 6.421], [-3.781, -6.541, 6.427], [-6.293, -10.904, 7.973], [-5.035, -8.726, 7.97], [-1.265, -2.173, 7.972], [-2.52, -4.36, 7.974], [-3.778, -2.178, 7.969], [-2.524, -8.726, 7.972], [-5.039, -4.355, 7.973], [-2.52, -0.003, 7.97], [-3.78, -6.545, 7.975], [-1.26, -6.541, 7.971], [-2.52, -10.181, 8.444], [-3.78, -7.998, 8.456], [-3.779, -3.63, 8.454], [-5.037, -1.456, 8.451], [-2.52, -5.815, 8.452], [-1.263, -3.626, 8.451], [-2.524, -1.453, 8.463], [-5.038, -5.81, 8.45], [-1.261, -7.998, 8.441], [-5.036, -10.179, 8.454], [-3.776, -3.634, 9.558], [-5.036, -1.451, 9.554], [-3.777, -8.0, 9.562], [-2.519, -5.814, 9.556], [-2.523, -1.459, 9.566], [-2.513, -10.179, 9.557], [-1.265, -3.627, 9.555], [-5.039, -10.181, 9.555], [-1.262, -7.997, 9.544], [-5.039, -5.804, 9.556], [-3.802, -6.524, 11.789], [-5.051, -2.89, 11.812], [-2.537, -10.18, 11.811], [-1.365, -7.642, 12.521], [-2.615, -4.004, 12.543], [-3.874, -0.37, 12.55], [-4.056, -8.72, 13.572], [-5.311, -5.094, 13.58], [-1.536, -1.459, 13.594], [-2.841, -6.181, 14.529], [-1.586, -9.806, 14.537], [-4.101, -2.546, 14.541], [-4.204, -10.892, 15.546], [-5.46, -7.263, 15.543], [-1.684, -3.634, 15.548], [-0.544, -1.074, 16.502], [-3.061, -8.341, 16.502], [-4.317, -4.713, 16.501], [-3.185, -2.167, 17.451], [-5.704, -9.434, 17.452], [-1.926, -5.804, 17.451], [-0.788, -3.251, 18.438], [-3.308, -10.517, 18.44], [-4.566, -6.884, 18.441], [-3.41, -4.343, 19.403], [-4.67, -0.709, 19.404], [-2.153, -7.976, 19.404], [-2.258, -1.8, 20.366], [-4.777, -9.067, 20.365], [-0.999, -5.433, 20.366], [-4.897, -2.883, 21.355], [-2.381, -10.149, 21.355], [-3.638, -6.515, 21.355], [-2.503, -3.976, 22.307], [-3.765, -0.338, 22.305], [-1.245, -7.608, 22.304], [-5.137, -5.058, 23.264], [-1.363, -1.418, 23.258], [-3.882, -8.688, 23.26]]}, "structure_relaxed_in_r2scan": {"lattice_angstrom": [[-5.035, 0.0, 0.0], [-1.259, -10.902, 0.0], [-0.526, 0.767, 40.91]], "species": ["Sc", "Sc", "Sc", "Ag", "Ag", "Ag", "Ag", "Ag", "Ag", "Ag", "Ag", "Ag", "H", "H", "H", "H", "H", "H", "H", "H", "H", "H", "C", "C", "C", "C", "C", "C", "C", "C", "C", "C", "C", "C", "C", "C", "C", "C", "C", "C", "C", "C", "C", "C", "C", "C", "C", "C", "C", "C", "C", "C", "C", "C", "C", "C", "C", "C", "C", "C", "C", "C", "C", "C", "C", "C", "C", "C", "C", "C", "C", "C", "C", "C", "C", "C", "C", "C", "C", "C", "C", "C", "C", "C", "C", "C", "C", "C", "C", "C", "C", "C", "C", "C", "C", "C", "C", "C", "C", "C", "C", "C", "C", "C", "C", "C", "C", "C", "C", "C", "C", "C", "C", "C", "C", "C", "C", "C", "C", "C", "C", "C", "C", "C", "C", "C", "C", "C", "C", "C", "C", "C", "C", "C", "C", "C", "C", "C", "C", "C", "C", "C", "C", "C", "C", "C", "C", "C", "C", "C", "C", "C", "C", "C", "C", "C", "C", "C", "C", "C", "C", "C", "C", "C", "C", "C", "C", "C", "C", "C", "C", "C", "C", "C", "C", "C", "C", "C", "C", "C", "C", "C", "C", "C", "C", "C", "C", "C", "C", "C", "C", "C", "C", "C", "C", "C", "C", "C", "C", "C", "C", "C", "C", "C", "C", "C", "C", "C", "C", "C", "C", "C", "C", "C", "C", "C", "C", "C", "C", "C", "C", "C", "H", "H", "H", "H", "H", "H", "H", "H", "H", "H", "Ag", "Ag", "Ag", "Ag", "Ag", "Ag", "Ag", "Ag", "Ag", "Sc", "Sc", "Sc", "Ag", "Ag", "Ag", "Ag", "Ag", "Ag", "Ag", "Ag", "Ag", "Ag", "Ag", "Ag", "Sc", "Sc", "Sc", "Ag", "Ag", "Ag", "Ag", "Ag", "Ag", "Ag", "Ag", "Ag", "Ag", "Ag", "Ag"], "cartesian_positions_angstrom": [[-3.456, -3.278, -16.634], [-2.193, -6.917, -16.63], [-5.975, -10.543, -16.629], [-0.994, -4.362, -15.681], [-2.256, -0.726, -15.685], [-4.766, -8.004, -15.671], [-3.685, -5.449, -14.636], [-4.952, -1.811, -14.636], [-2.418, -9.082, -14.616], [-1.248, -6.553, -13.905], [-2.518, -2.924, -13.907], [-5.016, -10.204, -13.892], [-1.26, -6.542, -11.62], [-5.035, -4.36, -11.619], [-3.777, -2.181, -11.619], [-3.776, -6.541, -11.619], [-2.516, -8.72, -11.62], [-5.036, -8.722, -11.619], [-1.259, -2.18, -11.621], [-1.258, -10.901, -11.618], [-2.518, -0.001, -11.619], [-2.518, -4.362, -11.618], [-5.035, -4.361, -10.515], [-3.776, -6.541, -10.515], [-2.518, -8.721, -10.515], [-3.776, -2.181, -10.512], [-5.035, -8.722, -10.512], [-1.259, -2.18, -10.512], [-6.294, -10.902, -10.511], [-1.258, -6.541, -10.505], [-2.518, -4.36, -10.51], [-3.777, -10.902, -10.512], [-5.034, -5.814, -10.028], [-2.518, -5.814, -10.027], [-2.518, -1.454, -10.028], [-1.258, -7.996, -10.028], [-5.035, -1.454, -10.028], [-3.776, -7.995, -10.028], [-3.777, -3.634, -10.027], [-2.518, -10.174, -10.028], [-5.035, -10.175, -10.027], [-1.259, -3.634, -10.028], [-2.518, -1.454, -8.478], [-5.035, -5.815, -8.477], [-2.518, -5.815, -8.476], [-5.036, -1.453, -8.478], [-3.777, -3.634, -8.478], [-3.776, -7.995, -8.479], [-1.259, -7.995, -8.477], [-2.517, -10.175, -8.478], [-1.258, -3.635, -8.479], [-5.035, -10.175, -8.478], [-1.258, -9.448, -7.965], [-1.259, -0.727, -7.964], [-2.518, -7.268, -7.964], [-1.258, -5.088, -7.966], [-5.035, -7.269, -7.965], [-2.517, -2.908, -7.966], [-5.036, -2.907, -7.966], [-3.776, -9.449, -7.965], [-3.776, -0.727, -7.965], [-3.776, -5.087, -7.965], [-1.259, -9.449, -6.422], [-2.518, -7.267, -6.422], [-1.259, -5.088, -6.424], [-1.259, -0.727, -6.422], [-5.036, -7.268, -6.423], [-3.776, -9.448, -6.423], [-5.035, -2.907, -6.423], [-2.518, -2.907, -6.423], [-3.777, -0.727, -6.422], [-3.776, -5.088, -6.422], [-1.258, -6.541, -5.909], [-3.777, -6.541, -5.91], [-3.777, -2.18, -5.91], [-1.259, -2.181, -5.91], [-2.518, -8.721, -5.909], [-5.036, -4.361, -5.911], [-5.035, -8.722, -5.91], [-3.777, -10.902, -5.91], [-2.517, -4.361, -5.91], [-1.259, -10.902, -5.909], [-1.259, -6.541, -4.367], [-3.776, -6.542, -4.368], [-3.777, -2.181, -4.368], [-1.258, -2.181, -4.368], [-2.517, -8.722, -4.367], [-5.035, -8.722, -4.368], [-6.294, -10.902, -4.367], [-5.035, -4.361, -4.369], [-2.518, -4.361, -4.368], [-3.776, -10.903, -4.368], [-5.035, -1.454, -3.854], [-2.517, -1.455, -3.854], [-5.035, -10.175, -3.855], [-1.258, -7.994, -3.854], [-2.518, -10.176, -3.854], [-3.776, -7.995, -3.854], [-5.035, -5.814, -3.854], [-2.518, -5.814, -3.854], [-3.776, -3.634, -3.854], [-1.259, -3.634, -3.855], [-5.036, -1.454, -2.313], [-2.518, -1.454, -2.313], [-5.036, -10.175, -2.313], [-1.259, -7.995, -2.313], [-2.518, -10.175, -2.313], [-3.777, -7.995, -2.313], [-5.036, -5.814, -2.313], [-2.518, -5.814, -2.313], [-3.777, -3.634, -2.313], [-1.259, -3.634, -2.313], [-3.777, -0.727, -1.799], [-1.259, -0.727, -1.799], [-3.777, -9.448, -1.799], [-5.036, -7.268, -1.799], [-1.259, -9.448, -1.799], [-2.518, -7.268, -1.799], [-3.777, -5.088, -1.799], [-1.259, -5.088, -1.799], [-2.518, -2.907, -1.799], [-5.036, -2.907, -1.799], [-3.777, -0.727, -0.257], [-1.259, -0.727, -0.257], [-3.777, -9.448, -0.257], [-5.036, -7.268, -0.257], [-1.259, -9.448, -0.257], [-2.518, -7.268, -0.257], [-3.777, -5.088, -0.257], [-1.259, -5.088, -0.257], [-2.518, -2.907, -0.257], [-5.036, -2.907, -0.257], [-3.777, -10.902, 0.257], [-1.259, -10.902, 0.257], [-2.518, -8.722, 0.257], [-3.777, -6.541, 0.257], [-5.036, -8.722, 0.257], [-1.259, -6.541, 0.257], [-2.518, -4.361, 0.257], [-5.036, -4.361, 0.257], [-1.259, -2.18, 0.257], [-3.777, -2.18, 0.257], [-3.777, -10.902, 1.799], [-1.259, -10.902, 1.799], [-2.518, -8.722, 1.799], [-3.777, -6.541, 1.799], [-5.036, -8.722, 1.799], [-1.259, -6.541, 1.799], [-2.518, -4.361, 1.799], [-5.036, -4.361, 1.799], [-1.259, -2.18, 1.799], [-3.777, -2.18, 1.799], [-2.518, -10.175, 2.313], [-5.036, -10.175, 2.313], [-1.259, -7.995, 2.313], [-2.518, -5.814, 2.313], [-3.777, -7.995, 2.313], [-5.036, -5.814, 2.313], [-1.259, -3.634, 2.313], [-3.777, -3.634, 2.313], [-5.036, -1.454, 2.313], [-2.518, -1.454, 2.313], [-2.518, -10.176, 3.854], [-5.036, -10.174, 3.854], [-1.259, -7.994, 3.854], [-2.518, -5.814, 3.854], [-3.777, -7.995, 3.854], [-5.036, -5.815, 3.854], [-1.259, -3.634, 3.854], [-3.777, -3.634, 3.854], [-5.036, -1.454, 3.854], [-2.518, -1.453, 3.855], [-2.518, -2.907, 4.368], [-2.518, -7.268, 4.368], [-5.036, -2.908, 4.368], [-1.259, -5.087, 4.369], [-3.777, -0.726, 4.367], [-5.036, -7.268, 4.369], [-1.259, -0.727, 4.368], [-3.777, -5.088, 4.367], [-3.777, -9.449, 4.366], [-1.26, -9.448, 4.368], [-2.519, -2.907, 5.91], [-1.259, -5.088, 5.911], [-5.035, -2.907, 5.911], [-2.518, -7.268, 5.91], [-3.777, -0.727, 5.91], [-3.777, -5.087, 5.91], [-5.036, -7.268, 5.911], [-1.26, -0.727, 5.91], [-3.777, -9.449, 5.909], [-1.259, -9.448, 5.911], [-1.259, -10.902, 6.422], [-2.518, -4.36, 6.423], [-2.519, -8.722, 6.422], [-5.035, -8.722, 6.423], [-1.26, -2.181, 6.422], [-3.777, -2.18, 6.423], [-5.036, -4.361, 6.422], [-1.259, -6.541, 6.423], [-2.518, 0.0, 6.423], [-3.777, -6.541, 6.422], [-6.294, -10.902, 7.972], [-5.037, -8.722, 7.973], [-1.26, -2.181, 7.972], [-2.518, -4.36, 7.973], [-3.777, -2.18, 7.972], [-2.518, -8.72, 7.973], [-5.036, -4.361, 7.972], [-2.519, -0.0, 7.973], [-3.777, -6.541, 7.971], [-1.259, -6.542, 7.973], [-2.518, -10.175, 8.45], [-3.778, -7.994, 8.454], [-3.778, -3.634, 8.455], [-5.036, -1.454, 8.455], [-2.518, -5.814, 8.455], [-1.258, -3.634, 8.457], [-2.518, -1.454, 8.459], [-5.036, -5.815, 8.457], [-1.259, -7.995, 8.46], [-5.036, -10.175, 8.459], [-3.777, -3.634, 9.563], [-5.036, -1.452, 9.562], [-3.776, -7.995, 9.562], [-2.518, -5.815, 9.562], [-2.519, -1.454, 9.563], [-2.517, -10.175, 9.565], [-1.259, -3.635, 9.566], [-5.036, -10.176, 9.564], [-1.261, -7.996, 9.566], [-5.036, -5.814, 9.565], [-3.799, -6.521, 11.824], [-5.05, -2.887, 11.841], [-2.534, -10.173, 11.841], [-1.362, -7.641, 12.549], [-2.614, -4.004, 12.566], [-3.872, -0.37, 12.572], [-4.051, -8.719, 13.605], [-5.307, -5.092, 13.611], [-1.531, -1.458, 13.623], [-2.842, -6.18, 14.56], [-1.586, -9.806, 14.566], [-4.102, -2.544, 14.569], [-4.203, -10.891, 15.569], [-5.459, -7.261, 15.567], [-1.683, -3.632, 15.57], [-0.546, -1.073, 16.524], [-3.064, -8.34, 16.525], [-4.32, -4.711, 16.524], [-3.184, -2.168, 17.471], [-5.703, -9.435, 17.472], [-1.925, -5.804, 17.471], [-0.79, -3.251, 18.46], [-3.309, -10.518, 18.461], [-4.567, -6.884, 18.462], [-3.412, -4.344, 19.421], [-4.672, -0.71, 19.422], [-2.154, -7.978, 19.423], [-2.259, -1.802, 20.382], [-4.778, -9.07, 20.38], [-1.0, -5.436, 20.381], [-4.9, -2.886, 21.372], [-2.384, -10.151, 21.372], [-3.642, -6.518, 21.372], [-2.503, -3.98, 22.321], [-3.764, -0.343, 22.32], [-1.245, -7.612, 22.319], [-5.141, -5.062, 23.278], [-1.366, -1.424, 23.273], [-3.885, -8.692, 23.274]]}}, {"contact_face": "(110)", "contact_strains_percent": [3.0, -6.4], "area_angstrom2": 54.9, "formula": "C200H20Ag42Sc9", "electron_barrier_eV": 4.47, "hole_barrier_eV": 0.83, "interface_energy_J_per_m2": 0.04, "k_mesh": [6, 4, 1], "largest_force_eV_per_angstrom": 0.248, "relaxation_settled": true, "thickest_mixed_layer_angstrom": 0.0, "contact_atoms": 51, "contact_atoms_over_3.6_angstrom_from_the_semiconductors": 49, "structure_from_the_learned_potential": {"lattice_angstrom": [[-5.035, 0.0, 0.0], [-1.259, -10.902, 0.0], [-2.046, -5.199, 40.855]], "species": ["Sc", "Sc", "Sc", "Ag", "Ag", "Ag", "Ag", "Ag", "Ag", "Ag", "Ag", "Ag", "H", "H", "H", "H", "H", "H", "H", "H", "H", "H", "C", "C", "C", "C", "C", "C", "C", "C", "C", "C", "C", "C", "C", "C", "C", "C", "C", "C", "C", "C", "C", "C", "C", "C", "C", "C", "C", "C", "C", "C", "C", "C", "C", "C", "C", "C", "C", "C", "C", "C", "C", "C", "C", "C", "C", "C", "C", "C", "C", "C", "C", "C", "C", "C", "C", "C", "C", "C", "C", "C", "C", "C", "C", "C", "C", "C", "C", "C", "C", "C", "C", "C", "C", "C", "C", "C", "C", "C", "C", "C", "C", "C", "C", "C", "C", "C", "C", "C", "C", "C", "C", "C", "C", "C", "C", "C", "C", "C", "C", "C", "C", "C", "C", "C", "C", "C", "C", "C", "C", "C", "C", "C", "C", "C", "C", "C", "C", "C", "C", "C", "C", "C", "C", "C", "C", "C", "C", "C", "C", "C", "C", "C", "C", "C", "C", "C", "C", "C", "C", "C", "C", "C", "C", "C", "C", "C", "C", "C", "C", "C", "C", "C", "C", "C", "C", "C", "C", "C", "C", "C", "C", "C", "C", "C", "C", "C", "C", "C", "C", "C", "C", "C", "C", "C", "C", "C", "C", "C", "C", "C", "C", "C", "C", "C", "C", "C", "C", "C", "C", "C", "C", "C", "C", "C", "C", "C", "C", "C", "C", "C", "H", "H", "H", "H", "H", "H", "H", "H", "H", "H", "Ag", "Ag", "Ag", "Ag", "Ag", "Ag", "Ag", "Ag", "Ag", "Sc", "Sc", "Sc", "Ag", "Ag", "Ag", "Ag", "Ag", "Ag", "Ag", "Ag", "Ag", "Ag", "Ag", "Ag", "Sc", "Sc", "Sc", "Ag", "Ag", "Ag", "Ag", "Ag", "Ag", "Ag", "Ag", "Ag", "Ag", "Ag", "Ag"], "cartesian_positions_angstrom": [[-1.562, -3.962, -16.591], [-5.339, -7.601, -16.592], [-2.818, -0.334, -16.584], [-2.772, -6.516, -15.645], [-1.513, -10.148, -15.634], [-4.032, -2.878, -15.635], [-5.113, -5.428, -14.601], [-3.856, -9.059, -14.595], [-1.339, -1.799, -14.579], [-2.519, -4.332, -13.865], [-1.258, -7.948, -13.856], [-3.776, -0.686, -13.854], [-3.775, -6.537, -11.607], [-3.77, -2.186, -11.611], [-1.258, -2.18, -11.606], [-6.299, -10.902, -11.61], [-5.029, -8.72, -11.607], [-2.513, -8.72, -11.604], [-1.253, -6.526, -11.6], [-2.515, -0.007, -11.606], [-5.039, -4.36, -11.607], [-2.516, -4.358, -11.606], [-3.776, -6.538, -10.504], [-1.257, -2.18, -10.503], [-5.036, -4.359, -10.505], [-3.775, -2.18, -10.506], [-5.036, 0.0, -10.504], [-2.518, -8.717, -10.5], [-5.035, -8.719, -10.502], [-1.259, -6.535, -10.496], [-2.516, -0.002, -10.502], [-2.518, -4.358, -10.492], [-2.518, -10.171, -10.02], [-5.032, -1.454, -10.015], [-5.034, -10.174, -10.017], [-2.516, -1.454, -10.016], [-3.777, -7.99, -10.015], [-1.257, -7.991, -10.016], [-3.778, -3.634, -10.019], [-5.033, -5.812, -10.016], [-2.52, -5.813, -10.016], [-1.257, -3.634, -10.017], [-5.034, -10.174, -8.469], [-2.519, -10.173, -8.471], [-5.034, -1.454, -8.466], [-3.774, -7.992, -8.467], [-2.516, -1.453, -8.467], [-5.036, -5.811, -8.466], [-1.26, -7.994, -8.467], [-1.257, -3.632, -8.467], [-3.776, -3.631, -8.47], [-2.514, -5.81, -8.466], [-1.258, -9.449, -7.957], [-3.776, -9.446, -7.954], [-5.035, -7.267, -7.957], [-3.775, -5.084, -7.956], [-1.257, -5.084, -7.951], [-2.516, -7.264, -7.954], [-5.035, -2.907, -7.955], [-3.775, -0.725, -7.957], [-1.256, -0.724, -7.957], [-2.516, -2.907, -7.956], [-1.257, -9.448, -6.418], [-3.777, -9.444, -6.416], [-1.257, -5.089, -6.411], [-2.52, -7.266, -6.414], [-5.034, -2.906, -6.416], [-3.775, -5.088, -6.416], [-1.257, -0.725, -6.417], [-5.032, -7.266, -6.417], [-2.515, -2.903, -6.417], [-3.775, -0.726, -6.418], [-5.032, -4.36, -5.904], [-3.775, -2.179, -5.904], [-2.516, -8.722, -5.904], [-1.258, -6.545, -5.903], [-5.036, -8.719, -5.902], [-2.517, -4.358, -5.906], [-3.776, -6.539, -5.9], [-1.257, -2.178, -5.902], [-3.776, -10.899, -5.908], [-6.292, -10.901, -5.903], [-5.036, -4.359, -4.365], [-2.513, -8.721, -4.364], [-3.774, -2.178, -4.363], [-1.259, -6.541, -4.364], [-6.295, -10.904, -4.365], [-5.031, -8.724, -4.362], [-2.518, 0.002, -4.37], [-3.775, -6.542, -4.362], [-1.257, -2.181, -4.363], [-2.52, -4.364, -4.366], [-5.035, -1.454, -3.85], [-2.514, -1.45, -3.852], [-5.036, -10.178, -3.851], [-1.254, -7.994, -3.852], [-2.518, -10.176, -3.852], [-3.773, -7.996, -3.849], [-5.036, -5.813, -3.853], [-2.516, -5.815, -3.85], [-3.777, -3.633, -3.852], [-1.262, -3.635, -3.852], [-5.036, -1.454, -2.313], [-2.518, -1.454, -2.313], [-5.036, -10.175, -2.313], [-1.259, -7.995, -2.313], [-2.518, -10.175, -2.313], [-3.777, -7.995, -2.313], [-5.036, -5.814, -2.313], [-2.518, -5.814, -2.313], [-3.777, -3.634, -2.313], [-1.259, -3.634, -2.313], [-3.777, -0.727, -1.799], [-1.259, -0.727, -1.799], [-3.777, -9.448, -1.799], [-5.036, -7.268, -1.799], [-1.259, -9.448, -1.799], [-2.518, -7.268, -1.799], [-3.777, -5.088, -1.799], [-1.259, -5.088, -1.799], [-2.518, -2.907, -1.799], [-5.036, -2.907, -1.799], [-3.777, -0.727, -0.257], [-1.259, -0.727, -0.257], [-3.777, -9.448, -0.257], [-5.036, -7.268, -0.257], [-1.259, -9.448, -0.257], [-2.518, -7.268, -0.257], [-3.777, -5.088, -0.257], [-1.259, -5.088, -0.257], [-2.518, -2.907, -0.257], [-5.036, -2.907, -0.257], [-3.777, -10.902, 0.257], [-1.259, -10.902, 0.257], [-2.518, -8.722, 0.257], [-3.777, -6.541, 0.257], [-5.036, -8.722, 0.257], [-1.259, -6.541, 0.257], [-2.518, -4.361, 0.257], [-5.036, -4.361, 0.257], [-1.259, -2.18, 0.257], [-3.777, -2.18, 0.257], [-3.777, -10.902, 1.799], [-1.259, -10.902, 1.799], [-2.518, -8.722, 1.799], [-3.777, -6.541, 1.799], [-5.036, -8.722, 1.799], [-1.259, -6.541, 1.799], [-2.518, -4.361, 1.799], [-5.036, -4.361, 1.799], [-1.259, -2.18, 1.799], [-3.777, -2.18, 1.799], [-2.518, -10.175, 2.313], [-5.036, -10.175, 2.313], [-1.259, -7.995, 2.313], [-2.518, -5.814, 2.313], [-3.777, -7.995, 2.313], [-5.036, -5.814, 2.313], [-1.259, -3.634, 2.313], [-3.777, -3.634, 2.313], [-5.036, -1.454, 2.313], [-2.518, -1.454, 2.313], [-2.52, -10.174, 3.852], [-5.042, -10.176, 3.851], [-1.258, -7.996, 3.851], [-2.522, -5.807, 3.849], [-3.778, -7.994, 3.853], [-5.039, -5.816, 3.85], [-1.263, -3.631, 3.854], [-3.783, -3.634, 3.85], [-5.042, -1.45, 3.849], [-2.519, -1.453, 3.852], [-5.039, -2.904, 4.364], [-3.783, -5.087, 4.364], [-2.525, -2.908, 4.364], [-1.262, -0.725, 4.37], [-3.782, -0.729, 4.363], [-5.038, -7.267, 4.368], [-3.781, -9.449, 4.367], [-1.26, -5.087, 4.367], [-2.516, -7.262, 4.36], [-1.262, -9.448, 4.371], [-3.778, -5.084, 5.907], [-5.041, -2.904, 5.903], [-3.773, -0.721, 5.906], [-1.258, -0.723, 5.911], [-2.515, -7.268, 5.902], [-5.033, -7.271, 5.907], [-3.777, -9.45, 5.904], [-2.517, -2.91, 5.906], [-1.26, -5.086, 5.908], [-1.257, -9.44, 5.911], [-1.262, -2.176, 6.421], [-3.774, -6.542, 6.414], [-6.293, -10.896, 6.42], [-5.029, -8.722, 6.422], [-5.037, -4.355, 6.422], [-2.522, -8.719, 6.419], [-2.514, 0.004, 6.423], [-1.256, -6.543, 6.413], [-2.517, -4.361, 6.427], [-3.778, -2.18, 6.415], [-3.774, -6.535, 7.962], [-6.298, -10.9, 7.967], [-1.264, -2.182, 7.968], [-2.522, -4.358, 7.972], [-5.038, -8.723, 7.966], [-5.04, -4.36, 7.967], [-3.777, -10.901, 7.966], [-2.527, -8.722, 7.964], [-3.778, -2.176, 7.963], [-1.259, -6.544, 7.96], [-5.039, -1.454, 8.442], [-2.514, -5.813, 8.446], [-3.783, -3.63, 8.448], [-2.522, -10.173, 8.448], [-3.782, -7.988, 8.444], [-2.521, -1.451, 8.446], [-1.262, -3.634, 8.455], [-5.036, -5.816, 8.445], [-1.266, -7.999, 8.441], [-5.036, -10.177, 8.455], [-2.514, -5.81, 9.552], [-3.785, -3.629, 9.554], [-2.519, -1.451, 9.547], [-2.52, -10.177, 9.553], [-3.786, -7.973, 9.55], [-1.258, -3.633, 9.559], [-5.039, -1.452, 9.557], [-5.029, -5.814, 9.549], [-1.267, -8.002, 9.546], [-5.034, -10.17, 9.558], [-3.777, -5.125, 11.793], [-2.52, -8.759, 11.794], [-5.035, -1.478, 11.803], [-1.175, -4.008, 12.516], [-4.954, -7.651, 12.535], [-2.436, -0.38, 12.539], [-3.518, -2.933, 13.571], [-6.038, -10.197, 13.58], [-2.261, -6.564, 13.573], [-4.73, -5.478, 14.525], [-0.951, -1.85, 14.531], [-3.468, -9.114, 14.532], [-5.891, -8.027, 15.54], [-3.373, -0.764, 15.538], [-2.117, -4.396, 15.536], [-3.26, -6.948, 16.494], [-1.999, -10.585, 16.496], [-4.517, -3.317, 16.497], [-5.654, -5.859, 17.445], [-4.394, -9.496, 17.445], [-1.876, -2.228, 17.446], [-3.016, -4.779, 18.434], [-1.758, -8.413, 18.431], [-4.274, -1.146, 18.434], [-5.427, -3.689, 19.399], [-4.169, -7.323, 19.395], [-1.65, -0.055, 19.398], [-1.55, -6.232, 20.358], [-5.327, -9.865, 20.358], [-2.808, -2.599, 20.361], [-3.947, -5.153, 21.35], [-2.689, -8.783, 21.349], [-5.206, -1.517, 21.35], [-1.305, -4.064, 22.301], [-5.084, -7.694, 22.298], [-2.566, -0.427, 22.298], [-3.71, -2.986, 23.253], [-2.449, -6.615, 23.256], [-6.228, -10.249, 23.253]]}, "structure_relaxed_in_r2scan": {"lattice_angstrom": [[-5.035, 0.0, 0.0], [-1.259, -10.902, 0.0], [-2.025, -5.181, 40.879]], "species": ["Sc", "Sc", "Sc", "Ag", "Ag", "Ag", "Ag", "Ag", "Ag", "Ag", "Ag", "Ag", "H", "H", "H", "H", "H", "H", "H", "H", "H", "H", "C", "C", "C", "C", "C", "C", "C", "C", "C", "C", "C", "C", "C", "C", "C", "C", "C", "C", "C", "C", "C", "C", "C", "C", "C", "C", "C", "C", "C", "C", "C", "C", "C", "C", "C", "C", "C", "C", "C", "C", "C", "C", "C", "C", "C", "C", "C", "C", "C", "C", "C", "C", "C", "C", "C", "C", "C", "C", "C", "C", "C", "C", "C", "C", "C", "C", "C", "C", "C", "C", "C", "C", "C", "C", "C", "C", "C", "C", "C", "C", "C", "C", "C", "C", "C", "C", "C", "C", "C", "C", "C", "C", "C", "C", "C", "C", "C", "C", "C", "C", "C", "C", "C", "C", "C", "C", "C", "C", "C", "C", "C", "C", "C", "C", "C", "C", "C", "C", "C", "C", "C", "C", "C", "C", "C", "C", "C", "C", "C", "C", "C", "C", "C", "C", "C", "C", "C", "C", "C", "C", "C", "C", "C", "C", "C", "C", "C", "C", "C", "C", "C", "C", "C", "C", "C", "C", "C", "C", "C", "C", "C", "C", "C", "C", "C", "C", "C", "C", "C", "C", "C", "C", "C", "C", "C", "C", "C", "C", "C", "C", "C", "C", "C", "C", "C", "C", "C", "C", "C", "C", "C", "C", "C", "C", "C", "C", "C", "C", "C", "C", "H", "H", "H", "H", "H", "H", "H", "H", "H", "H", "Ag", "Ag", "Ag", "Ag", "Ag", "Ag", "Ag", "Ag", "Ag", "Sc", "Sc", "Sc", "Ag", "Ag", "Ag", "Ag", "Ag", "Ag", "Ag", "Ag", "Ag", "Ag", "Ag", "Ag", "Sc", "Sc", "Sc", "Ag", "Ag", "Ag", "Ag", "Ag", "Ag", "Ag", "Ag", "Ag", "Ag", "Ag", "Ag"], "cartesian_positions_angstrom": [[-1.574, -3.971, -16.638], [-5.349, -7.607, -16.637], [-2.832, -0.339, -16.635], [-2.766, -6.516, -15.69], [-1.508, -10.151, -15.688], [-4.027, -2.881, -15.687], [-5.109, -5.433, -14.624], [-3.851, -9.067, -14.622], [-1.336, -1.798, -14.619], [-2.511, -4.312, -13.915], [-1.255, -7.947, -13.911], [-3.775, -0.678, -13.905], [-3.773, -6.543, -11.62], [-3.775, -2.186, -11.621], [-1.258, -2.184, -11.623], [-6.298, -10.906, -11.62], [-5.033, -8.723, -11.618], [-2.514, -8.72, -11.621], [-1.257, -6.54, -11.615], [-2.52, -0.002, -11.617], [-5.039, -4.358, -11.622], [-2.518, -4.357, -11.621], [-3.775, -6.538, -10.516], [-1.259, -2.184, -10.519], [-5.036, -4.362, -10.518], [-3.777, -2.181, -10.514], [-5.037, -0.003, -10.513], [-2.519, -8.719, -10.514], [-5.036, -8.721, -10.512], [-1.26, -6.537, -10.509], [-2.52, -0.001, -10.51], [-2.519, -4.36, -10.508], [-2.518, -10.173, -10.03], [-5.037, -1.457, -10.028], [-5.038, -10.175, -10.027], [-2.516, -1.456, -10.029], [-3.777, -7.991, -10.03], [-1.259, -7.992, -10.031], [-3.779, -3.636, -10.031], [-5.034, -5.815, -10.026], [-2.518, -5.814, -10.025], [-1.257, -3.638, -10.029], [-5.038, -10.178, -8.477], [-2.519, -10.176, -8.479], [-5.038, -1.45, -8.478], [-3.777, -7.996, -8.479], [-2.518, -1.453, -8.479], [-5.036, -5.813, -8.476], [-1.261, -7.997, -8.48], [-1.256, -3.633, -8.479], [-3.773, -3.634, -8.48], [-2.516, -5.812, -8.475], [-1.26, -9.451, -7.966], [-3.779, -9.451, -7.966], [-5.037, -7.268, -7.967], [-3.777, -5.087, -7.964], [-1.256, -5.086, -7.964], [-2.518, -7.267, -7.966], [-5.032, -2.904, -7.968], [-3.778, -0.729, -7.965], [-1.261, -0.726, -7.964], [-2.515, -2.905, -7.966], [-1.258, -9.45, -6.425], [-3.776, -9.448, -6.425], [-1.259, -5.088, -6.424], [-2.519, -7.269, -6.424], [-5.035, -2.91, -6.426], [-3.777, -5.086, -6.424], [-1.258, -0.725, -6.422], [-5.034, -7.267, -6.425], [-2.517, -2.907, -6.425], [-3.775, -0.727, -6.424], [-5.036, -4.363, -5.907], [-3.778, -2.181, -5.909], [-2.516, -8.723, -5.908], [-1.26, -6.542, -5.91], [-5.036, -8.722, -5.911], [-2.517, -4.361, -5.908], [-3.775, -6.539, -5.909], [-1.257, -2.18, -5.908], [-3.777, -10.9, -5.908], [-6.292, -10.903, -5.908], [-5.036, -4.36, -4.367], [-2.515, -8.72, -4.365], [-3.776, -2.183, -4.367], [-1.259, -6.54, -4.366], [-6.296, -10.902, -4.368], [-5.035, -8.724, -4.369], [-2.517, 0.003, -4.367], [-3.776, -6.542, -4.368], [-1.258, -2.183, -4.366], [-2.519, -4.36, -4.369], [-5.034, -1.454, -3.853], [-2.517, -1.451, -3.853], [-5.037, -10.177, -3.852], [-1.255, -7.994, -3.854], [-2.518, -10.174, -3.851], [-3.776, -7.996, -3.851], [-5.035, -5.813, -3.854], [-2.518, -5.812, -3.853], [-3.777, -3.636, -3.851], [-1.26, -3.636, -3.851], [-5.036, -1.454, -2.313], [-2.518, -1.454, -2.313], [-5.036, -10.175, -2.313], [-1.259, -7.995, -2.313], [-2.518, -10.175, -2.313], [-3.777, -7.995, -2.313], [-5.036, -5.814, -2.313], [-2.518, -5.814, -2.313], [-3.777, -3.634, -2.313], [-1.259, -3.634, -2.313], [-3.777, -0.727, -1.799], [-1.259, -0.727, -1.799], [-3.777, -9.448, -1.799], [-5.036, -7.268, -1.799], [-1.259, -9.448, -1.799], [-2.518, -7.268, -1.799], [-3.777, -5.088, -1.799], [-1.259, -5.088, -1.799], [-2.518, -2.907, -1.799], [-5.036, -2.907, -1.799], [-3.777, -0.727, -0.257], [-1.259, -0.727, -0.257], [-3.777, -9.448, -0.257], [-5.036, -7.268, -0.257], [-1.259, -9.448, -0.257], [-2.518, -7.268, -0.257], [-3.777, -5.088, -0.257], [-1.259, -5.088, -0.257], [-2.518, -2.907, -0.257], [-5.036, -2.907, -0.257], [-3.777, -10.902, 0.257], [-1.259, -10.902, 0.257], [-2.518, -8.722, 0.257], [-3.777, -6.541, 0.257], [-5.036, -8.722, 0.257], [-1.259, -6.541, 0.257], [-2.518, -4.361, 0.257], [-5.036, -4.361, 0.257], [-1.259, -2.18, 0.257], [-3.777, -2.18, 0.257], [-3.777, -10.902, 1.799], [-1.259, -10.902, 1.799], [-2.518, -8.722, 1.799], [-3.777, -6.541, 1.799], [-5.036, -8.722, 1.799], [-1.259, -6.541, 1.799], [-2.518, -4.361, 1.799], [-5.036, -4.361, 1.799], [-1.259, -2.18, 1.799], [-3.777, -2.18, 1.799], [-2.518, -10.175, 2.313], [-5.036, -10.175, 2.313], [-1.259, -7.995, 2.313], [-2.518, -5.814, 2.313], [-3.777, -7.995, 2.313], [-5.036, -5.814, 2.313], [-1.259, -3.634, 2.313], [-3.777, -3.634, 2.313], [-5.036, -1.454, 2.313], [-2.518, -1.454, 2.313], [-2.514, -10.176, 3.852], [-5.029, -10.177, 3.854], [-1.259, -7.992, 3.853], [-2.518, -5.81, 3.85], [-3.772, -7.996, 3.853], [-5.035, -5.818, 3.85], [-1.256, -3.634, 3.853], [-3.778, -3.632, 3.85], [-5.034, -1.453, 3.849], [-2.513, -1.456, 3.851], [-5.034, -2.905, 4.363], [-3.779, -5.085, 4.361], [-2.517, -2.91, 4.364], [-1.255, -0.728, 4.362], [-3.774, -0.732, 4.364], [-5.032, -7.27, 4.367], [-3.77, -9.448, 4.372], [-1.256, -5.088, 4.367], [-2.517, -7.263, 4.368], [-1.255, -9.448, 4.366], [-3.772, -5.085, 5.903], [-5.038, -2.905, 5.904], [-3.775, -0.726, 5.909], [-1.259, -0.726, 5.905], [-2.516, -7.261, 5.91], [-5.029, -7.27, 5.911], [-3.771, -9.45, 5.913], [-2.515, -2.908, 5.908], [-1.257, -5.089, 5.911], [-1.25, -9.446, 5.91], [-1.258, -2.178, 6.423], [-3.774, -6.536, 6.424], [-6.295, -10.902, 6.418], [-5.027, -8.721, 6.425], [-5.032, -4.357, 6.419], [-2.512, -8.717, 6.42], [-2.515, -0.0, 6.422], [-1.251, -6.544, 6.422], [-2.514, -4.36, 6.425], [-3.776, -2.183, 6.418], [-3.777, -6.538, 7.972], [-6.293, -10.899, 7.967], [-1.254, -2.18, 7.972], [-2.512, -4.36, 7.972], [-5.03, -8.725, 7.972], [-5.03, -4.36, 7.965], [-3.77, -10.901, 7.968], [-2.51, -8.724, 7.968], [-3.775, -2.174, 7.968], [-1.254, -6.547, 7.97], [-5.032, -1.449, 8.453], [-2.514, -5.814, 8.45], [-3.772, -3.63, 8.453], [-2.514, -10.175, 8.46], [-3.771, -7.994, 8.45], [-2.514, -1.452, 8.456], [-1.252, -3.635, 8.459], [-5.035, -5.812, 8.459], [-1.252, -8.0, 8.46], [-5.031, -10.18, 8.461], [-2.513, -5.811, 9.559], [-3.772, -3.625, 9.561], [-2.513, -1.453, 9.56], [-2.511, -10.178, 9.567], [-3.77, -7.986, 9.558], [-1.251, -3.632, 9.564], [-5.032, -1.448, 9.568], [-5.032, -5.817, 9.567], [-1.256, -8.002, 9.568], [-5.03, -10.173, 9.565], [-3.79, -5.145, 11.834], [-2.534, -8.778, 11.841], [-5.054, -1.51, 11.846], [-1.194, -4.025, 12.547], [-4.973, -7.657, 12.55], [-2.457, -0.39, 12.553], [-3.539, -2.944, 13.616], [-6.06, -10.209, 13.619], [-2.282, -6.575, 13.615], [-4.736, -5.486, 14.562], [-0.958, -1.854, 14.566], [-3.478, -9.12, 14.564], [-5.9, -8.039, 15.553], [-3.381, -0.773, 15.553], [-2.123, -4.407, 15.553], [-3.256, -6.957, 16.512], [-1.996, -10.591, 16.512], [-4.514, -3.324, 16.512], [-5.659, -5.862, 17.452], [-4.401, -9.497, 17.452], [-1.882, -2.229, 17.453], [-3.015, -4.781, 18.449], [-1.756, -8.415, 18.448], [-4.274, -1.148, 18.448], [-5.427, -3.688, 19.403], [-4.169, -7.322, 19.401], [-1.651, -0.054, 19.402], [-1.546, -6.228, 20.355], [-5.323, -9.861, 20.356], [-2.805, -2.594, 20.356], [-3.936, -5.147, 21.352], [-2.678, -8.78, 21.351], [-5.195, -1.512, 21.352], [-1.303, -4.051, 22.293], [-5.081, -7.683, 22.292], [-2.563, -0.416, 22.293], [-3.693, -2.968, 23.252], [-2.435, -6.6, 23.253], [-6.212, -10.234, 23.252]]}}], "notes_on_the_results": {"notes": ["the search could add or remove atoms at the chemical potentials given, as if from a reservoir, and the interface energy includes what that gained; had the two crystals been their only source, with pure elements left over, the same cells would give 0.14 J/m², or less if those elements reacted in turn"]}, "run_times": ["structure search with the learned potential PET-MAD, 2 runs (271 atoms): 2,403 to 2,719 s each on 16 vCPUs (AMD EPYC, Intel Xeon).", "r²SCAN relaxation in our DFT code, 2 runs (271 atoms): 628 to 945 s each on 16 vCPUs (AMD EPYC, Intel Xeon).", "r²SCAN single point in our DFT code, 2 runs (271 atoms): 2,182 to 2,466 s each on 16 vCPUs (AMD EPYC, Intel Xeon)."]}